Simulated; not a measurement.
{"formula": "Ag2SnSe2S", "space_group": "Cmc2_1", "property": "point defect", "of": {"defect": "interstitial H"}, "method": {"name": "HSE06 supercell at one k-point, with the atoms held where r²SCAN+rVV10 left them after a search in PBEsol, and corrected for its size", "program": "VASP 6.6.1, with our DFT code for the band gap and the permittivities, and pydefect 0.10.1 for the correction", "known_error": "Hydrogen's levels were 0.09 eV from measured ones on average in eight semiconductors."}, "notes": ["Charges from +1 to −1 were calculated, in a supercell of 48 atoms whose images lie 10.0 Å apart. There, at one mean-value k-point, away from Γ, VASP relaxed twelve defect structures with PBEsol, and then, with r²SCAN+rVV10, the best at each charge that the defect held. A relaxation stops, often at its first step in the second functional, once it is predicted to gain under 4 meV more in the first or 8 meV in the second, and that gain is counted. One that runs out of steps may have up to 50 meV left. The size correction (after Kumagai and Oba) uses a static permittivity of 10.4 to 13.2 by axis, from our DFT code's perturbation theory with r²SCAN. That functional gives this crystal a direct gap of only 0.35 eV, so the permittivity is a rough one, from a coarse k-mesh that avoids the points of high symmetry.", "VASP then ran HSE06 on three of the defect's structures and on the perfect cell, with the atoms held. Those are the states that were stable in r²SCAN or might become so, and the hybrid hasn't tested any other charge. The valence-band top is the perfect cell's highest level, moved by r²SCAN's step from its k-point to the true top, and the gap of 0.8 eV is HSE06's by our DFT code. These values leave out spin–orbit coupling, which hardly changes the ground state's gap.", "A shallow level's depth isn't the hybrid's own, since the model takes its mass and permittivity from the study in r²SCAN.", "The remaining notes are on the crystal's structure and ground state.", "r²SCAN+rVV10 puts Cu's and Ag's filled d levels too high, so such a compound's gap is typically 0.6 to 1.1 eV too narrow, and can close."], "caution": "Some of these results are doubtful; see the notes after them.", "values": {"host_band_gap_eV": 0.81, "stable_charges": [1, 0], "transition_levels": [{"charges": "+1/0", "above_valence_band_eV": 0.8, "below_conduction_band_eV": 0.01, "kind": "shallow donor"}]}, "structure": {"cell": {"a": 12.493, "b": 7.324, "c": 6.826}, "sites": [["Ag", "8b", 0.1465, 0.1598, 0], ["Sn", "4a", 0, 0.3315, 0.4779], ["Se", "8b", 0.1699, 0.178, 0.3801], ["S", "4a", 0, 0.3517, 0.8466]], "relaxed_in": "r²SCAN+rVV10", "starting_structure": "a calculated one from the Alexandria database"}, "ground_state": {"method": "r²SCAN+rVV10", "program": "our DFT code", "energy_above_hull_meV_per_atom": 39, "magnetic_order": "none"}, "notes_on_the_results": {"notes": ["As the Fermi level rises through the gap, the defect's charge goes from +1 to 0. (+1/0) is shallow: no deeper state of its electron was found, and a hydrogen-like model with a calculated band mass of 0.1 free-electron masses binds it by roughly 0.011 eV. No negative state was found to be stable in the gap (though the crossing (+1/−1) lies only 0.08 eV inside the conduction band).", "Counting from the valence-band top, the study from r²SCAN+rVV10's energies, in the same gap, has (+1/0) shallow, about 0.011 eV from the conduction-band bottom by a hydrogen-like model.", "At a charge of +1, it has 1 Se at 1.47 Å, and one Ag atom has moved 0.8 Å away from it.", "At a charge of −1 at least one starting structure didn't settle, or rearranged the whole cell, and is left out.", "Only its likeliest places were calculated, so a lower one may have been missed. With so narrow a gap in r²SCAN the bands are far from parabolic, so the band mass is rough, and so is a shallow level's depth. Only the nearest neighbours are listed, so longer bonds may be left out."]}, "run_times": {"this_property": ["Our DFT code, r²SCAN single point, 2 runs (12 atoms): 26 s (36 k-points) and 39 s (120 k-points) on 4 vCPUs (Intel Xeon).", "Our DFT code, r²SCAN single point with band energies (12 atoms, 72 k-points, bands at 84 k-points): 13 s on 16 vCPUs (AMD EPYC).", "Our DFT code, r²SCAN single point with band energies, 2 runs (12 atoms): 22 s (64 k-points, bands at 4 k-points) and 36 s (72 k-points, bands at 8 k-points) on 4 vCPUs.", "Our DFT code, HSE06 single point with band energies, 2 runs (12 atoms, 60 k-points): 3.0 min (bands at 1 k-point) and 5.2 min (bands at 5 k-points) on 16 vCPUs (AMD EPYC).", "Our DFT code, HSE06 single point (12 atoms, 60 k-points): 1.9 min on 16 vCPUs (AMD EPYC).", "Our DFT code, r²SCAN DFPT permittivity and Born charges with their ground state (12 atoms, 36 k-points): 4.1 min on 16 vCPUs (AMD EPYC).", "Our DFT code, r²SCAN DFPT Γ-point phonons with their ground state (12 atoms, 36 k-points): 16 min on 16 vCPUs (AMD EPYC).", "pydefect, finite-size charge corrections, 17 runs: 2 to 4 s each on 4 vCPUs (Intel Xeon), summing to 37 s.", "Its runs, timed or not, include those on the perfect crystal, and the semilocal search for the defect's structures."]}}